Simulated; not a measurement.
{"formula": "Ag2Al2Te3Se", "space_group": "C2", "property": "point defect", "of": {"defect": "F on Se's site"}, "method": {"name": "HSE06 supercell at one k-point, with the atoms held where r²SCAN+rVV10 left them after a search in PBEsol, and corrected for its size", "program": "VASP 6.6.1, with our DFT code for the band gap and the permittivities, and pydefect 0.10.1 for the correction", "known_error": "Twenty donors' levels were 0.13 eV from measured ones on average, but the eight deeper than 0.1 eV were 0.3 off and the worst 1.2."}, "notes": ["Charges from +1 to −1 were calculated, in a supercell of 48 atoms whose images lie 11.6 Å apart. There, at one mean-value k-point, away from Γ, VASP relaxed eleven defect structures with PBEsol, and then, with r²SCAN+rVV10, the best at each charge that the defect held. A relaxation stops, often at its first step in the second functional, once it is predicted to gain under 4 meV more in the first or 8 meV in the second, and that gain is counted. One that runs out of steps may have up to 50 meV left. The size correction (after Kumagai and Oba) uses a static permittivity of 9.1 to 9.4 by axis.", "Only the nearest neighbours are listed, so longer bonds may be left out.", "The remaining notes are on the crystal's structure and ground state.", "r²SCAN+rVV10 puts Cu's and Ag's filled d levels too high, so such a compound's gap is typically 0.6 to 1.1 eV too narrow, and can close.", "With spin–orbit coupling a gap in r²SCAN+rVV10 is usually too narrow, so it needn't be nearer the real one than the gap without."], "structure": {"cell": {"a": 13.175, "b": 6.289, "c": 6.218, "beta": 117.11}, "sites": [["Ag", "4c", 0.1188, 0, 0.8582], ["Al", "4c", 0.1205, 0.4774, 0.3822], ["Te", "2a", 0, 0.7102, 0], ["Te", "4c", 0.25, 0.7346, 0.7307], ["Se", "2b", 0, 0.27, 0.5]], "relaxed_in": "r²SCAN+rVV10", "starting_structure": "a calculated one from the Open Quantum Materials Database"}, "values": {"host_band_gap_eV": 2.07, "stable_charges": [1, -1], "transition_levels": [{"charges": "+1/-1", "above_valence_band_eV": 1.2, "below_conduction_band_eV": 0.87}]}, "ground_state": {"method": "r²SCAN+rVV10", "program": "our DFT code", "energy_above_hull_meV_per_atom": 15, "magnetic_order": "none"}, "notes_on_the_results": {"notes": ["VASP then ran HSE06 on three of the defect's structures and on the perfect cell, with the atoms held. Those are the states that were stable in r²SCAN or might become so, and the hybrid hasn't tested any other charge. The valence-band top is the perfect cell's highest level, moved by r²SCAN's step from its k-point to the true top, and the gap of 2.1 eV is HSE06's by our DFT code. These values leave out spin–orbit coupling, which narrows the ground state's gap by 0.13 eV.", "As the Fermi level rises through the gap, the defect's charge goes from +1 to −1. (+1/−1) lies 1.20 eV above the valence-band top and 0.87 eV below the conduction-band bottom. It takes more than one electron at once (negative U), and there the charge 0 lies 0.49 eV higher.", "Counting from the valence-band top, the study from r²SCAN+rVV10's energies, in the same gap, has (+1/−1) at 1.01 eV.", "At a charge of +1, it has 2 Al at 1.87 Å, where Se had 2 Al at 2.41 Å and 2 Ag at 2.67 Å (of which 2 Ag are now 4.22 to 4.26 Å away), and lies 1.0 Å off the site, and 2 Ag atoms have moved 0.8 to 0.9 Å away from the defect's site. At a charge of −1, it has 2 Al at 1.77 to 1.97 Å, where Se had 2 Al at 2.41 Å and 2 Ag at 2.67 Å (of which 2 Ag are now 3.21 to 3.24 Å away), and lies 1.5 Å off the site, and one Al atom has moved 0.9 Å towards the defect's site."]}, "run_times": {"this_property": ["Our DFT code, r²SCAN single point, 2 runs (8 atoms): 12 s (48 k-points) and 15 s (180 k-points) on 4 vCPUs (AMD EPYC).", "Our DFT code, r²SCAN single point with band energies, 3 runs (8 atoms): from 7 s (48 k-points, bands at 5 k-points) to 23 s (75 k-points, bands at 4 k-points) on 4 vCPUs, summing to 46 s.", "Our DFT code, HSE06 single point with band energies (8 atoms, 50 k-points, bands at 3 k-points): 1.7 min on 16 vCPUs (AMD EPYC).", "Our DFT code, r²SCAN DFPT Γ-point phonons, permittivity and Born charges with their ground state (8 atoms, 72 k-points, 6×6×6 k-mesh for the density and further k-points of its own for the field's response): 6 s on one H100 GPU.", "pydefect, finite-size charge corrections, 12 runs: 2 to 3 s each on 4 vCPUs, summing to 27 s.", "Its runs, timed or not, include those on the perfect crystal, and the semilocal search for the defect's structures."]}}